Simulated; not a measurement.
{"formula": "Ge2ON2", "space_group": "Cmc2_1", "property": "orbital make-up of the electronic states", "method": {"name": "r²SCAN, with Löwdin's projections of the states", "program": "our DFT code", "known_error": "In our tests on 61 crystals, our DFT code and VASP agreed within 0.05 eV on a centre and 1 point on a share nine times in ten, but another choice of orbitals often changes a share by 10 to 60% of itself, and typically moves a centre by 0.1 eV, or by 0.3 for an early metal's d and 0.7 for a metal's p."}, "notes": ["Our DFT code projects the states on free atoms' orbitals, made orthogonal by Löwdin's method, and our own script averages over energy, so counts and shares are approximate.", "A shell's centre is the mean energy of the middle 80% of its filled states, over all its element's atoms, and its marks are the means around their 10% and 90% points. Its count includes its share of the bonds, so a formally empty shell has one too.", "What a shell has below the lowest energy that is counted, as in the 2s bands of N, O and F, is left out, so its count can be short.", "Energies are from the valence-band top, and states are counted down to −12 eV, or −17 for Ge 4s. A shell may have gaps between its marks, so its centre is a mean and needn't be a level. Weight in a distant band can pull a mark far out, and the centre too.", "The shares of the highest filled and the lowest empty state are means over any states that are degenerate with them. Those within 0.3 eV can differ, since a flatter band nearby can outweigh that state.", "The rest of the states lies in shells that aren't named, such as most elements' outer s, or in no orbital, as between the atoms.", "The remaining notes are on the crystal's structure and ground state.", "A crystal with this formula and space group has been made, but this one began from another, predicted structure, and needn't have the same arrangement of atoms.", "The gap in r²SCAN is typically 20 to 30% too narrow, by our tests."], "caution": "The crystal's structure or ground state is in some doubt; see the notes after the results.", "structure": {"cell": {"a": 3.063, "b": 17.638, "c": 4.841}, "sites": [["Ge", "4a", 0, 0.0574, 0], ["Ge", "4a", 0, 0.2912, 0.3074], ["O", "4a", 0, 0.0337, 0.3534], ["N", "4a", 0, 0.2271, 0.6136], ["N", "4a", 0, 0.3901, 0.4239]], "relaxed_in": "r²SCAN", "starting_structure": "a calculated one from the Materials Project"}, "values": {"filled_shells": {"Ge 4s": {"electrons_per_atom": 0.7, "centre_eV": -9.48, "lower_mark_eV": -16.0, "upper_mark_eV": -5.4}, "Ge 4p": {"electrons_per_atom": 1.1, "centre_eV": -4.41, "lower_mark_eV": -7.0, "upper_mark_eV": -2.1}, "O 2p": {"electrons_per_atom": 5.0, "centre_eV": -2.8, "lower_mark_eV": -6.6, "upper_mark_eV": -0.9}, "N 2p": {"electrons_per_atom": 4.4, "centre_eV": -3.01, "lower_mark_eV": -7.4, "upper_mark_eV": -0.3}}, "shares_within_0.3_eV_of_the_valence_band_top_percent": {"N 2p": 88, "O 2p": 8, "Ge 4p": 2, "the rest": 2}, "shares_within_0.3_eV_of_the_conduction_band_bottom_percent": {"Ge 4s": 52, "O 2p": 5, "N 2p": 5, "Ge 4p": 2, "the rest": 36}, "shares_of_the_highest_filled_state_percent": {"N 2p": 90, "O 2p": 4, "Ge 4p": 2, "Ge 4s": 1, "the rest": 4}, "shares_of_the_lowest_empty_state_percent": {"Ge 4s": 55, "O 2p": 5, "N 2p": 3, "the rest": 37}}, "ground_state": {"method": "r²SCAN", "program": "our DFT code", "energy_above_hull_meV_per_atom": 34, "magnetic_order": "none"}, "notes_on_the_results": {"notes": ["The remaining notes are on the crystal's structure and ground state.", "The crystal's relaxation moved far from the starting structure.", "Another structure of this formula, a measured one (COD 1001224) in space group Cmc2_1 too but with its atoms arranged differently, lies 30 meV per atom below the crystal."]}, "run_times": {"this_property": ["Our DFT code, r²SCAN single point with density of states (10 atoms, 320 k-points, 3,888-point k-mesh for the density of states): 55 s on 16 vCPUs (Intel Xeon)."]}}